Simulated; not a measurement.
{"guest": "Zn", "face": "W(110)", "about": "Zn in place of W, from the face inwards. That bears on whether it gathers at the face of a growing film of W, or is buried in it.", "method": "Plane-wave PAW DFT in VASP 6.6.1, with its usual datasets at 450 eV. rev-vdW-DF2 made the structures, from the proposals of the learned potential PET-MAD. RPBE, BEEF-vdW and r²SCAN+rVV10 are single points on those, with all lengths scaled to each one's own lattice. The face is an ideal one, in a small cell with no other defect, and energies are electronic unless they say otherwise. The slab is W48, 11.1 Å thick with its lowest 16 atoms held, in a cell of 0.57 nm² by 24.7 Å. Its k-mesh is 3×3 for structures and 5×5 for energies, which are extrapolated from a Gaussian smearing of 0.2 eV, and have a dipole correction. The slab's runs have no spin, and each state was tested for a magnet from one start in rev-vdW-DF2. Against rev-vdW-DF2's, lengths are +0.8% in RPBE, +0.5% in BEEF-vdW, -0.1% in r²SCAN+rVV10. The guest is counted from solid Zn, and the atom that it replaces from solid W.", "search": "One W atom was replaced in each of 3 of its planes. At each site, PET-MAD relaxed 32 starts up to 1.5 Å off the site, and DFT the lowest one or two that stayed within 2.4 Å of it and left the other atoms on theirs. Any structure in which whole planes of the film had slid was set aside, even if lower, since these values are for the unfaulted film. The guest may be lower between the atoms, on top of the face, or where a neighbour has filled the site, none of which is sought here, and nor is any barrier.", "known_errors": ["Our check against measurements, mostly quoted ones, had only lone atoms in pure metals, with no halogen and only two on a lattice site. It added the interstitials' zero-point energies. For the deepest H's energy against the enthalpy of solution in the bulk, in 14 cases (H), rev-vdW-DF2 was off by a mean 0.11 eV (24% of their mean size), and by 21% in the changes between them, which met our mark. The first figure is 42% in RPBE, 52% in BEEF-vdW and 23% in r²SCAN+rVV10. For the face's state against the deepest, beside the enthalpy of segregation, in 15 cases (C, S, Si and H), rev-vdW-DF2 was off by a mean 0.29 eV (23% of their mean size), and by 56% in the changes between them, which missed our mark. The first figure is 25% in RPBE, 25% in BEEF-vdW and 30% in r²SCAN+rVV10. Those on a lattice site were off by 0.70 eV (50%) and 0.75 eV (79%), against measurements that we had marked beforehand as weak.", "In random samples, the differences between a case's states and tops moved by a mean 0.01 eV (1% of their mean size) and at most 0.10 eV, in 174 cases, with two more k-points each way in rev-vdW-DF2. Lone atoms' formation energies then moved by a mean 0.01 eV (1% of their mean size) and at most 0.14 eV, in 171 cases. The Bader charges' grid wasn't tested.", "Our DFT code, a second code with its own datasets, differed on the energies between states and tops by a mean 0.02 eV (1% of their mean size) and at most 0.14 eV, in 122 cases, and in r²SCAN+rVV10 by a mean 0.02 eV (1% of their mean size) and at most 0.15 eV, in 122 cases. It didn't repeat the formation energies.", "On lattice sites, a larger slab moved those differences in rev-vdW-DF2 by a mean 0.11 eV (13% of their mean size) and at most 0.53 eV, in 18 cases, and the formation energies by a mean 0.09 eV (5% of their mean size) and at most 0.59 eV, in 20 cases.", "Between the atoms, a larger slab moved those differences in rev-vdW-DF2 by a mean 0.08 eV (4% of their mean size) and at most 0.37 eV, in 9 cases, and the formation energies by a mean 0.05 eV (4% of their mean size) and at most 0.20 eV, in 9 cases.", "With three times the starts, on the same potential, 1 of 119 states and 1 of 15 tops were new or over 0.05 eV lower."], "sites": [{"site_under_the_outermost_atoms_Å": 0.0, "the_guest_lies": "in the site", "formation_energy_eV": {"rev-vdW-DF2": -0.23, "RPBE": -0.17, "BEEF-vdW": -0.22, "r²SCAN+rVV10": -0.14, "range": "0.09 eV, 47% of their mean size", "signs": "agree"}, "energy_over_that_at_4.4_Å_eV": {"rev-vdW-DF2": -1.36, "RPBE": -1.33, "BEEF-vdW": -1.42, "r²SCAN+rVV10": -1.33, "range": "0.09 eV, 7% of their mean size", "signs": "agree"}, "in_rev-vdW-DF2": {"move_off_the_site_Å": 0.3, "height_over_the_clean_face's_outermost_atoms_Å": 0.3, "nearest_neighbours_Å": {"W": [2.81, 2.81, 2.81, 2.81, 2.95, 2.95, 3.14, 3.14, 3.31, 3.31]}, "bader_charge_e": -0.09, "largest_move_of_a_film_atom_Å": 0.06, "it_and_its_neighbours_Å": "Zn 0.00 0.00 0.30; W 0.02 2.79 -0.03; W 2.63 0.95 -0.03; W -2.63 -0.95 -0.03; W -0.02 -2.79 -0.03; W -1.30 0.91 -2.18; W 1.29 -0.92 -2.18; W -2.55 1.80 0.00; W 2.55 -1.81 0.00; W 1.28 1.80 -2.16; W -1.28 -1.81 -2.16"}}, {"site_under_the_outermost_atoms_Å": 2.2, "the_guest_lies": "in the site", "formation_energy_eV": {"rev-vdW-DF2": 1.22, "RPBE": 1.26, "BEEF-vdW": 1.28, "r²SCAN+rVV10": 1.29, "range": "0.07 eV, 6% of their mean size", "signs": "agree"}, "energy_over_that_at_4.4_Å_eV": {"rev-vdW-DF2": 0.09, "RPBE": 0.1, "BEEF-vdW": 0.09, "r²SCAN+rVV10": 0.1, "range": "0.01 eV, of values near zero", "signs": "agree"}, "in_rev-vdW-DF2": {"move_off_the_site_Å": 0.02, "height_over_the_clean_face's_outermost_atoms_Å": -2.19, "nearest_neighbours_Å": {"W": [2.76, 2.76, 2.76, 2.76, 2.76, 2.76, 2.76, 2.76, 3.05, 3.05, 3.14, 3.14, 3.15, 3.15]}, "bader_charge_e": 0.02, "largest_move_of_a_film_atom_Å": 0.08, "it_and_its_neighbours_Å": "Zn 0.00 0.00 -2.19; W 1.30 -0.92 -4.44; W -1.30 0.92 -4.44; W 0.00 -2.76 -2.17; W -2.60 -0.93 -2.17; W 2.60 0.93 -2.17; W 0.00 2.76 -2.17; W 1.36 -0.96 0.02; W -1.36 0.96 0.02; W -1.27 -1.80 -0.07; W 1.27 1.80 -0.07; W -1.28 -1.82 -4.40; W 1.28 1.82 -4.40; W 2.57 -1.82 -2.17; W -2.57 1.82 -2.17"}}, {"site_under_the_outermost_atoms_Å": 4.4, "the_guest_lies": "in the site", "formation_energy_eV": {"rev-vdW-DF2": 1.13, "RPBE": 1.16, "BEEF-vdW": 1.2, "r²SCAN+rVV10": 1.19, "range": "0.07 eV, 6% of their mean size", "signs": "agree"}, "in_rev-vdW-DF2": {"move_off_the_site_Å": 0.03, "height_over_the_clean_face's_outermost_atoms_Å": -4.45, "nearest_neighbours_Å": {"W": [2.75, 2.75, 2.76, 2.76, 2.76, 2.76, 2.79, 2.79, 3.11, 3.11, 3.15, 3.15, 3.16, 3.16]}, "bader_charge_e": 0.0, "largest_move_of_a_film_atom_Å": 0.05, "it_and_its_neighbours_Å": "Zn 0.00 0.00 -4.45; W 1.31 -0.93 -6.68; W -1.31 0.93 -6.68; W 2.60 0.93 -4.43; W -0.01 -2.76 -4.43; W 0.01 2.76 -4.43; W -2.60 -0.93 -4.43; W 1.31 -0.92 -2.17; W -1.31 0.92 -2.17; W 1.28 1.81 -6.64; W -1.28 -1.81 -6.64; W 2.57 -1.82 -4.43; W -2.57 1.82 -4.43; W 1.28 1.81 -2.21; W -1.28 -1.81 -2.21"}}], "run_times": ["rev-vdW-DF2 single points on a crystal at several volumes in VASP, 2 runs (1 to 2 atoms): 403 to 471 s each on 16 vCPUs (AMD EPYC).", "RPBE single points on a crystal at several volumes in VASP, 2 runs (1 to 2 atoms): 21 to 47 s each on 16 vCPUs (AMD EPYC).", "BEEF-vdW single points on a crystal at several volumes in VASP, 2 runs (1 to 2 atoms): 228 to 263 s each on 16 vCPUs (Intel Xeon).", "r²SCAN+rVV10 single points on a crystal at several volumes in VASP, 2 runs (1 to 2 atoms): 94 to 166 s each on 16 vCPUs (AMD EPYC).", "a search with the learned potential PET-MAD, 4 runs (48 atoms): 25 to 45 s each on 16 vCPUs (AMD EPYC).", "rev-vdW-DF2 relaxation of a slab in VASP, with the learned potential PET-MAD choosing the steps, 5 runs (48 atoms): 435 to 737 s each on 16 vCPUs (AMD EPYC, Intel Xeon).", "rev-vdW-DF2 single point on a slab in VASP, with Bader's charges by critic2, 4 runs (48 atoms): 610 to 779 s each on 16 vCPUs (AMD EPYC, Intel Xeon).", "RPBE, BEEF-vdW and r²SCAN+rVV10 single points on a slab in VASP, 4 runs (48 atoms): 5,582 to 7,526 s each on 16 vCPUs (AMD EPYC, Intel Xeon).", "rev-vdW-DF2 test for spin in VASP, 4 runs (48 atoms): 1,117 to 2,160 s each on 16 vCPUs (AMD EPYC, Intel Xeon)."]}